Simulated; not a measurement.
{"formula": "Cu2FeF9", "space_group": "P-3m1", "property": "magnetic ground state among collinear orders", "method": {"name": "r²SCAN+U (U = 3 eV on Cu and 2.5 eV on Fe)", "program": "dft", "known_error": "On oxides and halides with a U in our tests, it told rightly whether a magnet has a net moment or is an antiferromagnet in 158 of 184, missed measured ordered moments by 0.3 μB on average, and gave an order to 10 of 11 that really have none. Its competing phases and elements may have used one too. Put on one zero, their energies agreed within 0.13 meV per atom in nine of ten, but about one magnetic run in fifty ended in another state."}, "notes": ["The moments are spins alone, and a site's is that within a sphere whose radius is about 0.4 of its atom's shortest bond.", "In our tests on five chlorides and bromides, the gap in r²SCAN with a U was up to 1.5 eV too narrow. We have tested no fluoride, whose gap may be several eV too narrow.", "Where Cu is beyond divalent, the gap and the moments can be false: r²SCAN with a U gave both to LaCuO₃, whose films are paramagnetic metals (Wang et al., arXiv:2504.07369, 2025)."], "caution": "Some of these results are doubtful; see the notes after them.", "values": {"magnetic_order": "antiferromagnetic", "kind_of_order_is_decided_in_this_method": true, "net_moment_μB_per_formula_unit": 0.0, "site_moments_μB": {"Cu": [1.18, -1.18], "Fe": [3.95, -3.95]}, "list_of_orders": [{"order": "the ground state's order (spins opposed in all of the Cu–Cu pairs at 3.77 Å and all of the Cu–Fe pairs at 3.80 Å)", "energy_meV_per_magnetic_atom": -376}, {"order": "spins opposed in 2/3 of the Cu–Cu pairs at 3.77 Å and 2/3 of the Cu–Fe pairs at 3.80 Å", "energy_meV_per_magnetic_atom": -267}, {"order": "Cu opposed to Fe (spins opposed in none of the Cu–Cu pairs at 3.77 Å and all of the Cu–Fe pairs at 3.80 Å)", "energy_meV_per_magnetic_atom": -246}, {"order": "parallel spins", "energy_meV_per_magnetic_atom": 0}]}, "structure": {"cell": {"a": 5.326, "c": 6.52}, "sites": [["Cu", "2d", "1/3", "2/3", 0.3366], ["Fe", "1a", 0, 0, 0], ["F", "3f", 0.5, 0, 0.5], ["F", "6i", 0.1681, 0.8319, 0.1684]], "relaxed_in": "r²SCAN+U (U = 3 eV on Cu and 2.5 eV on Fe)", "starting_structure": "a calculated one, made by putting other elements into a structure from the Materials Project or the Crystallography Open Database and relaxing it with the learned potential PET-OMat"}, "ground_state": {"method": "r²SCAN+U", "program": "dft", "energy_above_hull_meV_per_atom": 32}, "notes_on_the_results": {"notes": ["By their coarse meshes of k-points, the list's energies can be several meV off.", "Spins are opposed in all of the Cu–Cu pairs at 3.74 Å and in all of the Cu–Fe pairs at 3.78 Å. The spins form alternating (001) layers, 2.2 Å apart. The pairs that F bridges at over 140° are Cu–F–Cu at 3.74 Å (180°), all opposed; and Cu–F–Fe at 3.78 Å (180°), all opposed.", "This is the lowest state found from nine collinear starts. The list's distances and energies, per Cu or Fe atom, are from rougher runs with fewer k-points, on the structure relaxed from parallel spins. With the two compared states relaxed and with the full k-points, this state lies 394 meV per Cu or Fe atom below parallel spins. The list leaves out further states, from −235 up."]}}